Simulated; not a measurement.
{"formula": "Rb2AgLuCl6", "space_group": "Fm-3m", "property": "effective masses", "method": {"name": "r²SCAN+rVV10 without spin–orbit coupling or phonons, as the bare bands' conductivity masses, averaged over each edge's carriers at 300 K", "program": "The DFT code and BoltzTraP2 26.3.1", "known_error": "In our tests against HSE06 with spin–orbit coupling, r²SCAN's mean masses were 8% off for the electrons of 12 semiconductors and 13% off for the holes of nine, which were mostly too light."}, "notes": ["The distance to the next band is the least at one k-point, among the states within 0.1 eV of the edge.", "Spin–orbit coupling splits a degenerate valence top, and in our tests on nine cubic crystals made the holes' density-of-states mass 1.8 times lighter.", "The remaining notes are on the crystal's structure and ground state.", "r²SCAN+rVV10 puts Cu's and Ag's filled d levels too high, so such a compound's gap is typically 1 to 2 eV too narrow, and can close."], "values": {"electron_mass_mₑ": 0.37, "electron_density_of_states_mass_mₑ": 0.36, "effective_density_of_conduction_states_at_300_K_per_cm3": 5.5e+18, "conduction_bottom_at": "Γ", "distance_to_the_next_conduction_band_eV": 0.66, "hole_mass_mₑ": 1.1, "hole_density_of_states_mass_mₑ": 8.8, "effective_density_of_valence_states_at_300_K_per_cm3": 6.6e+20, "valence_top_at": "L", "distance_to_the_next_valence_band_eV": 0.0}, "structure": {"cell": {"a": 10.451}, "sites": [["Rb", "8c", 0.25, 0.25, 0.25], ["Ag", "4a", 0, 0, 0], ["Lu", "4b", 0.5, 0.5, 0.5], ["Cl", "24e", 0.2554, 0, 0]], "relaxed_in": "r²SCAN+rVV10", "starting_structure": "a calculated one from the Materials Project"}, "ground_state": {"method": "r²SCAN+rVV10", "program": "dft", "energy_above_hull_meV_per_atom": 6, "magnetic_order": "none"}, "notes_on_the_results": {"notes": ["Two bands meet at the valence top, to within 5 meV."]}, "run_times": {"this_property": ["r²SCAN+rVV10 single point with band energies (10 atoms, 3×3×3 k-mesh, bands at 16 k-points): 12 s on 4 vCPUs (Intel Xeon).", "r²SCAN+rVV10 single point with band energies, 5 runs (10 atoms, 3×3×3 k-mesh): from 5 s (bands at 246 k-points) to 19 s (bands at 96 k-points) on 16 vCPUs, summing to 55 s.", "BoltzTraP2, band interpolation and Boltzmann transport (10 atoms, 3 bands, 431 irreducible k-points): 8 s on 4 vCPUs (Intel Xeon).", "Together these used 16 vCPU-minutes."]}}